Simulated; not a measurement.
{"material": "amorphous Si₅₈Nb₃₀Zr₇Ti₅ oxide", "nominal_atomic_percent": {"Nb": 9.52, "O": 68.25, "Si": 18.41, "Ti": 1.59, "Zr": 2.22}, "how_its_cells_were_made": "The learned potential PET-MAD-S 1.6 cooled 6 melts of about 101 atoms (starting temperature 3600 to 4400 K) at 80 to 96 K/ps, with its pressure corrected to DFT's, to 45% of their starting temperature, and then to 300 K in a few ps. VASP, in r²SCAN+rVV10 without spin, then relaxed each glass's atoms and volume at 0 K. Springs kept the hot anions from pairing. So fast a quench leaves more disorder than a real glass has, and the composition may really crystallise or unmix.", "cell": "Number 1 of 6. One cell's values scatter about the glass's.", "atoms_in_the_cell": {"Nb": 10, "O": 71, "Si": 19, "Ti": 2, "Zr": 2}, "structure": {"method": "A learned potential's quench, last relaxed in r²SCAN+rVV10 by our DFT code.", "cubic_cell_side_angstrom": 11.289, "positions_angstrom": {"Nb": [[3.77, 1.62, 4.02], [1.12, 2.39, 1.32], [4.27, 1.74, 9.45], [3.88, 10.48, 6.9], [4.63, 4.92, 3.78], [3.48, 4.3, 6.81], [1.36, 0.98, 9.6], [11.22, 11.16, 5.07], [1.78, 10.16, 2.15], [9.81, 11.0, 8.44]], "O": [[1.08, 10.16, 3.97], [0.24, 4.55, 3.59], [3.33, 9.23, 1.4], [9.69, 1.64, 7.47], [9.64, 11.21, 4.06], [9.01, 6.12, 4.59], [0.94, 1.74, 8.08], [0.65, 1.49, 5.35], [5.57, 1.13, 3.49], [0.26, 10.82, 9.5], [4.91, 9.81, 5.45], [7.1, 6.34, 7.12], [9.91, 7.66, 6.49], [2.7, 9.01, 7.14], [2.58, 6.16, 7.09], [9.86, 3.0, 4.83], [5.78, 7.89, 0.25], [8.34, 8.31, 0.22], [8.95, 4.33, 2.74], [5.39, 10.19, 7.98], [7.85, 6.75, 2.34], [9.07, 9.1, 2.6], [9.84, 9.08, 8.74], [7.93, 10.76, 8.03], [6.83, 5.56, 9.62], [7.03, 8.05, 9.17], [3.96, 3.17, 5.39], [8.19, 3.37, 10.92], [6.28, 4.79, 0.95], [9.13, 6.55, 8.77], [4.85, 5.53, 5.71], [1.81, 3.95, 1.19], [6.4, 2.14, 1.14], [7.45, 3.4, 8.25], [3.0, 7.49, 9.32], [4.78, 7.56, 7.32], [3.75, 5.85, 11.18], [1.94, 5.02, 9.45], [1.46, 6.63, 2.41], [6.23, 7.61, 5.06], [0.64, 8.91, 1.39], [9.29, 0.85, 9.84], [6.02, 1.0, 9.22], [4.99, 4.75, 8.01], [5.34, 11.07, 1.27], [3.66, 2.79, 8.11], [6.61, 4.99, 3.85], [10.71, 3.92, 8.59], [4.39, 3.32, 2.96], [1.43, 0.27, 1.11], [0.32, 6.98, 8.36], [3.04, 1.75, 10.8], [5.5, 9.08, 3.0], [1.6, 3.91, 6.86], [10.69, 5.12, 6.44], [10.78, 2.47, 2.31], [0.4, 2.14, 10.79], [10.27, 6.98, 1.41], [2.27, 1.88, 3.05], [6.74, 10.17, 10.38], [3.26, 0.24, 8.67], [7.73, 0.13, 2.32], [5.61, 3.35, 10.19], [1.2, 6.85, 11.14], [3.43, 0.63, 5.76], [4.56, 6.3, 2.53], [7.44, 9.91, 4.52], [3.51, 10.93, 3.13], [0.38, 6.82, 4.74], [2.7, 5.32, 4.3], [10.85, 10.55, 6.73]], "Si": [[4.5, 10.03, 2.17], [8.89, 7.79, 1.64], [6.97, 8.6, 10.7], [7.54, 6.63, 8.65], [10.3, 6.41, 5.53], [5.75, 6.75, 6.33], [0.57, 7.29, 1.25], [6.71, 3.42, 0.23], [8.07, 5.52, 3.41], [6.31, 0.84, 2.06], [10.24, 3.58, 3.39], [6.23, 4.23, 8.89], [3.2, 7.53, 7.72], [1.24, 5.8, 3.78], [6.58, 10.81, 8.9], [8.45, 10.39, 3.35], [10.15, 7.65, 8.1], [2.46, 6.3, 10.3], [6.03, 9.12, 4.54]], "Ti": [[0.71, 5.2, 8.1], [5.2, 6.26, 0.84]], "Zr": [[10.96, 2.93, 6.52], [9.13, 2.77, 9.24]]}}, "density": {"method": "The volume that VASP's r²SCAN+rVV10 gave after the learned potential's quench.", "known_error": "It was 4% from the measured density (root mean square) in 45 oxide glasses and dense films.", "g_per_cm3": 3.32}, "thermal_conductivity": {"method": "Calculated by the harmonic theory of Allen and Feldman, in r²SCAN+rVV10 without spin, by our plane-wave PAW DFT code. That relaxed the cell's atoms again at its volume, to 0.003 eV/Å, and found its force constants by perturbation theory, at 500 eV and Γ. They were interpolated to 4×4×4 wavevectors, with the long-ranged forces of the Born charges. A mode's diffusivity sums its couplings to the others by the heat flux, and we gave that sum's delta function a Gaussian's standard deviation of 1.3 meV, which is four spacings of the lower half of the modes. The modes have Bose–Einstein statistics, and the structure is frozen at every temperature. Anharmonicity, the long free paths of sound waves, any electrons' heat and a film's interfaces are left out.", "known_error": "It usually reads low, and it failed its check on films. For about 55 bulk oxide glasses at room temperature, it gave a median 0.8 of the measured value, and 0.65 to 1.1 for eight in ten. About a quarter of those were measured as diffusivities, which we multiplied by our own heat capacities. For 19 oxide and nitride films the median was 0.8 too, but that range was 0.5 to 1.6, and it predicted the changes between one laboratory's films no better than assuming none. In–Zn and In–Ga–Zn oxides read 0.45 to 0.75, and no oxide of Hf or Zr could be checked. Other temperatures are nearly unchecked, and the cold values can be much lower still, as Si₃N₄'s was at 100 K.", "cautions": ["Some of these results are doubtful; see the notes after them."], "at_300_k_w_per_m_k": 0.79, "along_x_y_and_z_at_300_k_w_per_m_k": [0.855, 0.742, 0.773], "by_temperature_w_per_m_k": {"100 K": 0.412, "150 K": 0.56, "200 K": 0.661, "250 K": 0.734, "300 K": 0.79, "400 K": 0.867, "500 K": 0.915, "600 K": 0.947}, "notes_on_the_results": {"cautions": ["In this cell, some interpolated modes away from Γ are imaginary, and are left out."]}}, "dielectric_response": {"method": "Perturbation theory in r²SCAN+rVV10 by our DFT code, on a shifted 2×2×2 mesh, with the ions' part from the harmonic modes at Γ. One soft mode can dominate that part in a cell.", "known_error": "These weren't themselves checked against measurements. In 356 oxide cells both constants were a median 2% above those of a method in VASP, whose static constant erred by about 25% against measured oxides. That one was 1.6 to 1.8 times too high for five of nine films with much La or Zr, and only 0.4 to 0.6 of the four highest measured constants, those of Nb₂O₅, SrTa₂O₆, LaLuO₃ and a bismuth borate.", "electronic_dielectric_constant": 3.17, "static_dielectric_constant": 9.23, "mean_born_charges_e": {"Nb": 5.19, "O": -1.97, "Si": 3.67, "Ti": 4.43, "Zr": 4.71}}, "run_times": ["r²SCAN+rVV10 relaxation, perturbation theory with a field and Allen–Feldman sums in our DFT code (104 atoms): 540 s on 16 vCPUs (AMD EPYC)."]}